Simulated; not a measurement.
{"formula": "Sr2Au3InGe4", "space_group": "P-4m2", "property": "optical response and colour of a metal", "method": {"name": "r²SCAN", "program": "dft", "known_error": "In our tests on 21 metals, its reflectance near 633 nm missed the measured one by 4 percentage points in the median, but by 19 to 28 in copper, TiN and AuAl₂, and in an earlier test by 38 in VN."}, "notes": ["The spectrum is that of independent particles, without local fields or spin–orbit coupling. The free electrons' damping isn't calculated, but taken as 0.1 eV. The transitions between bands are smeared by 0.1 eV, and their lifetimes, which would smooth peaks and dips, are left out.", "A reflectance is a flat surface's at normal incidence, and the colour is that of its mirror reflection in daylight. They and ε are means over polarisations. The film is free-standing and has that mean ε, and the sunlight is AM1.5G. The sphere is far smaller than the wavelength, and a value for a range is a mean over photon energy. The dip is the lowest clear local minimum from 390 to 750 nm, and its place is only rough.", "r²SCAN puts the filled d bands of Au too high, so any transitions from them begin too low, in a true metal by some tenths of an eV.", "The lowest plasmon is taken as the first energy at which ε₁ rises through zero with an ε₂ under 2, or under 5 if that zero is sharp. The strongest peak of energy loss can lie far higher. Over 8 eV ε₁ often grazes zero, so the plasmon can be many eV wide, and another zero could have counted. Its energy hasn't been tested against measurement."], "structure": {"cell": {"a": 4.461, "c": 11.123}, "sites": [["Sr", "2g", 0, 0.5, 0.2604], ["Au", "1a", 0, 0, 0], ["Au", "2g", 0, 0.5, 0.6274], ["In", "1b", 0.5, 0.5, 0], ["Ge", "1c", 0.5, 0.5, 0.5], ["Ge", "1d", 0, 0, 0.5], ["Ge", "2g", 0, 0.5, 0.8547]], "relaxed_in": "r²SCAN", "starting_structure": "a calculated one from the Alexandria database"}, "values": {"unscreened_plasma_energy_of_free_electrons_eV": 4.34, "least_unscreened_plasma_energy_over_polarisations_eV": 2.94, "polarisation_of_plasmon_and_onset": "across c", "lowest_plasmon_eV": 12.89, "interband_onset_eV": null, "reflectance_percent": {"450 nm": 50, "550 nm": 52, "633 nm": 52, "650 nm": 52}, "permittivity_at_633_nm": {"ε1": 2.0, "ε2": 18}, "dip_in_reflectance": {"wavelength_nm": 400, "reflectance_percent": 46}, "interband_ε2": {"0.5 eV": 73, "0.75 eV": 41, "1 eV": 20, "1.25 eV": 15, "1.5 eV": 14, "2 eV": 18, "3 eV": 12, "5 eV": 6.5}, "colour_CIELAB": {"L*": 77, "a*": -1, "b*": 2, "C*": 2}, "sunlight_absorbed_by_an_opaque_piece_percent": 42, "daylight_through_a_10_nm_film_percent": 25, "width_of_hyperbolic_range_eV": 0.0, "absorption_of_a_small_sphere_in_water_um2_per_um3": {"400 to 700 nm": 17, "700 to 1350 nm": 7.3}, "mean_interband_ε2_from_800_to_2500_nm": 29}, "ground_state": {"method": "r²SCAN", "program": "dft", "energy_above_hull_meV_per_atom": 29, "magnetic_order": "none"}, "notes_on_the_results": {"notes": ["The free electrons' plasma energy is 4.34 eV (4.9 across c and 2.9 along c). The plasmon is given for light polarised across c, where the crystal conducts best. That polarisation's ε₁ first rises through zero at 3.08 eV, but with an ε₂ of 11 that is too damped to count as a plasmon. The lowest zero that is sharp, or has little loss, is the plasmon at 12.89 eV.", "Up to 8 eV, the mean ε₂ of the transitions between bands has a local peak of 18 at 2.1 eV. For light polarised across c, the ε₂ of the transitions between bands is already over 1 at 0.3 eV, the lowest energy that is looked at, so no onset is given. A clear window, in which it stays under 1 just above the plasmon, is looked for only where the plasmon lies under 5 eV.", "At 633 nm, by axis, ε is −1.9 + 16i across c and 9.9 + 22i along c. Depending on the polarisation, it reflects 52% across c and 50% along c, a contrast of 2 points.", "The absorption of a small sphere of it in water has no strong, clear peak between 0.5 and 5 eV, but rises to 82 μm² per μm³ by 5 eV. The sphere's plasmon needs ε₁ near −3.5 and a small ε₂.", "From 1.35 eV to 2.88 eV, ε₁ is negative for one polarisation and positive for another, and that is the widest of several such stretches. But to count as hyperbolic it has to be larger in size than ε₂ in both, and no such range is 0.05 eV wide. Within that stretch it comes nearest at 1.45 eV, where ε is −4.7 + 16i across c and 3.7 + 12i along c."]}, "run_times": {"this_property": ["r²SCAN single point with independent-particle optics (10 atoms, 256 k-points, 128-point k-mesh for the optics, 147 bands, k·p interpolation between the k-points): 91 s on 4 vCPUs (AMD EPYC)."]}}